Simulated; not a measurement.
{"formula": "PbAuCl3", "space_group": "P2_1/c", "property": "Bader charges", "method": {"name": "r²SCAN+rVV10, with Bader's analysis of the density", "program": "our DFT code", "known_error": "In our tests on over 100 crystals, our DFT code's and VASP's mean charges of an element differed by 0.01 e in the median, and by about 0.3 e at most, in perchlorates, where our DFT code's match a calculation with all the electrons."}, "notes": ["Sites are numbered by element in the order of the structure's list, and are given only where an element's atoms differ by 0.05 e or more.", "A Bader charge is not an oxidation state: in a salt it's usually smaller, and in an alloy it also counts how the atoms share the space.", "Our own script averages the atoms' charges, and gives any maximum of the density on a bond between two like atoms of a non-metal or metalloid to those atoms.", "The values leave out spin–orbit coupling.", "The remaining notes are on the crystal's structure and ground state.", "In our tests on compounds of Rh, Ir, Pd, Pt or Au with oxygen or a halogen, the gap in r²SCAN+rVV10 was typically 30 to 50% narrower than HSE06's, which may itself be too wide.", "With spin–orbit coupling a gap in r²SCAN+rVV10 is usually too narrow, so it needn't be nearer the real one than the gap without."], "caution": "The crystal's structure or ground state is in some doubt; see the notes after the results.", "structure": {"cell": {"a": 6.68, "b": 8.351, "c": 11.049, "beta": 124.58}, "sites": [["Pb", "4e", 0.1699, 0.0941, 0.2271], ["Au", "4e", 0.3534, 0.6289, 0.3621], ["Cl", "4e", 0.086, 0.172, 0.9438], ["Cl", "4e", 0.2768, 0.6491, 0.9529], ["Cl", "4e", 0.5818, 0.5763, 0.7504]], "relaxed_in": "r²SCAN+rVV10", "starting_structure": "a calculated one from the Alexandria database"}, "values": {"mean_charges_e": {"Pb": 1.32, "Au": 0.33, "Cl": -0.55}, "charges_of_unlike_sites_e": {"Cl1": -0.65, "Cl2": -0.5, "Cl3": -0.51}, "mean_basin_volumes_Å3": {"Pb": 22.9, "Au": 23.7, "Cl": 26.7}}, "ground_state": {"method": "r²SCAN+rVV10", "program": "our DFT code", "energy_above_hull_meV_per_atom": 46, "magnetic_order": "none"}, "notes_on_the_results": {"notes": ["The remaining notes are on the crystal's structure and ground state.", "The crystal's relaxation moved far from the starting structure."]}, "run_times": {"this_property": ["Our DFT code, r²SCAN+rVV10 single point with Bader charges (20 atoms, 72 k-points): 22 s on 16 vCPUs (Intel Xeon)."]}}